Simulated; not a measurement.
{"formula": "Na6MnSe4", "space_group": "P6_3mc", "property": "a calculation that gave no result", "of": {"calculation": "magnetocrystalline anisotropy", "settings": {"functional": "r2SCAN", "self-consistent": false}}, "method": {"name": "magnetocrystalline anisotropy, for the crystal as relaxed in r²SCAN+rVV10", "program": "dft"}, "notes": ["The remaining notes are on the crystal's structure and ground state.", "Without a U, the gap in r²SCAN+rVV10 of a compound with moments on an open d shell can be several times too narrow.", "r²SCAN+rVV10 can choose the wrong magnetic order, or give one to a crystal that really has none."], "structure": {"cell": {"a": 9.308, "c": 7.144}, "sites": [["Na", "6c", 0.1476, 0.8524, 0], ["Na", "6c", 0.4702, 0.5298, 0.3298], ["Mn", "2b", "1/3", "2/3", 0.7099], ["Se", "2b", "1/3", "2/3", 0.0635], ["Se", "6c", 0.1849, 0.8151, 0.6011]], "relaxed_in": "r²SCAN+rVV10", "starting_structure": "a measured one from the Crystallography Open Database"}, "ground_state": {"method": "r²SCAN+rVV10", "program": "dft", "energy_above_hull_meV_per_atom": 0, "magnetic_order": "antiferromagnetic"}, "notes_on_the_results": {"notes": ["The anisotropy is not settled, since the spins' response to spin–orbit coupling comes out unstable. An unstable response may be the method's fault, or the calculated collinear order may be no minimum."]}, "run_times": {"this_calculation": ["r²SCAN single point with force-theorem magnetic anisotropy, stopped by an error, 3 runs (44 atoms, 16 k-points, spin-polarised): 7.2 to 10 min each on 16 vCPUs (AMD EPYC), summing to 28 min."]}}